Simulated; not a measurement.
{"formula": "Hf6Co2N", "space_group": "P2_1/c", "property": "orbital make-up of the electronic states", "method": {"name": "r²SCAN, with Löwdin's projections of the states", "program": "our DFT code", "known_error": "In our tests on 61 crystals, our DFT code and VASP agreed within 0.05 eV on a centre and 1 point on a share nine times in ten, but another choice of orbitals often changes a share by 10 to 60% of itself, and typically moves a centre by 0.1 eV, or by 0.3 for an early metal's d and 0.7 for a metal's p."}, "notes": ["Our DFT code projects the states on free atoms' orbitals, made orthogonal by Löwdin's method, and our own script averages over energy, so counts and shares are approximate.", "A shell's centre is the mean energy of the middle 80% of its filled states, over all its element's atoms, and its marks are the means around their 10% and 90% points. Its count includes its share of the bonds, so a formally empty shell has one too.", "What a shell has below the lowest energy that is counted, as in the 2s bands of N, O and F, is left out, so its count can be short.", "Energies are from the Fermi level, and states are counted down to −12 eV. A shell may have gaps between its marks, so its centre is a mean and needn't be a level. Weight in a distant band can pull a mark far out, and the centre too.", "Densities of states are of both spins, and are converged to about 5%, except beside narrow peaks and in dips. Those at the Fermi level are averaged over about 0.1 eV, so beside a steep edge they take in its tail.", "The rest of the states lies in shells that aren't named, such as most elements' outer s, or in no orbital, as between the atoms. Most metals' empty p shells aren't projected on, so their neighbours' counts and shares take in part of that weight.", "These states are calculated without spin–orbit coupling, which would split Hf 5d."], "structure": {"cell": {"a": 5.728, "b": 6.201, "c": 10.341, "beta": 121.87}, "sites": [["Hf", "4e", 0.1078, 0.0323, 0.244], ["Hf", "4e", 0.2403, 0.6825, 0.0609], ["Hf", "4e", 0.3776, 0.1815, 0.063], ["Co", "4e", 0.3111, 0.1025, 0.7566], ["N", "2a", 0, 0, 0]], "relaxed_in": "r²SCAN", "starting_structure": "a calculated one from the Alexandria database"}, "values": {"filled_shells": {"Hf 5d": {"electrons_per_atom": 2.9, "centre_eV": -2.1, "lower_mark_eV": -4.8, "upper_mark_eV": -0.4}, "Co 3d": {"electrons_per_atom": 7.9, "centre_eV": -2.07, "lower_mark_eV": -2.9, "upper_mark_eV": -0.9}, "N 2p": {"electrons_per_atom": 4.1, "centre_eV": -5.13, "lower_mark_eV": -6.2, "upper_mark_eV": -2.5}}, "states_at_the_fermi_level_per_eV_per_atom": 0.79, "mean_states_per_eV_per_atom_in_ranges_from_the_fermi_level": {"−1.5 to 0 eV": 0.81, "−0.3 to 0 eV": 0.82, "0 to 0.3 eV": 0.6, "0 to 1.5 eV": 0.76}, "shares_at_the_fermi_level_percent": {"Hf 5d": 64, "Co 3d": 19, "N 2p": 1, "the rest": 17}, "states_at_the_fermi_level_per_eV_per_atom_of_its_element": {"Hf 5d": 0.76, "Co 3d": 0.66, "N 2p": 0.061}}, "ground_state": {"method": "r²SCAN", "program": "our DFT code", "energy_above_hull_meV_per_atom": 64, "magnetic_order": "none"}, "notes_on_the_results": {"notes": ["Within 1.5 eV of the Fermi level the density of states, per eV and atom and averaged over about 0.1 eV, is highest (1.06) at +1.20 eV. Within 1.5 eV of the Fermi level it is lowest (0.51) at +0.65 eV."]}, "run_times": {"this_property": ["Our DFT code, r²SCAN single point with density of states (18 atoms, 144 k-points, 1,056-point k-mesh for the density of states): 6.0 min on 16 vCPUs (Intel Xeon)."]}}